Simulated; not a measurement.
{"formula": "CsMgI3", "space_group": "P6_3/mmc", "property": "Seebeck coefficient against doping and temperature", "of": {"carriers": "holes"}, "method": {"name": "Boltzmann equation at a constant relaxation time, on r²SCAN's bands with spin–orbit coupling and without rVV10", "program": "The DFT code and BoltzTraP2 26.3.1", "known_error": "In our only tests with gaps over 1 eV in r²SCAN, on three oxides and TiCoSb, whose gaps reach 2.2 eV, it fell short of all 14 measured coefficients, typically by a third."}, "notes": ["BoltzTraP2 interpolated the bands from 54 k-points that symmetry leaves distinct, and misses further points near the edges by about 3 meV.", "Each mass is that of one parabolic band with as many holes and the same conductivity or Seebeck coefficient.", "The values without an axis are for grains of all orientations side by side.", "While one sign of carrier conducts, the coefficient depends on how the relaxation time changes with energy, and not on its length. The second set of values has scattering in proportion to the density of states, which in doped crystals missed measurements by more, nearly always falling short, and sometimes had the wrong sign.", "Doping only moves the Fermi level in the static crystal's bands, which is crude at 10²¹ per cm³. Phonon drag and polarons are left out, and whether the crystal can be so doped or so heated isn't calculated.", "The remaining notes are on the crystal's structure and ground state.", "The gap of a halide in r²SCAN+rVV10 is typically 25 to 35% too narrow, by our tests."], "caution": "The crystal's structure or ground state is in some doubt; see the notes after the results.", "structure": {"cell": {"a": 8.164, "c": 6.942}, "sites": [["Cs", "2c", "1/3", "2/3", 0.25], ["Mg", "2a", 0, 0, 0], ["I", "6h", 0.8347, 0.6694, 0.25]], "relaxed_in": "r²SCAN+rVV10", "starting_structure": "a calculated one from the Materials Project"}, "values": {"net_doping_per_cm3": [1e+18, 1e+19, 1e+20, 1e+21], "seebeck_coefficient_microvolt_per_K": {"300 K": [577, 382, 206, 86], "600 K": [709, 511, 318, 152], "900 K": [771, 572, 376, 190]}, "seebeck_coefficient_with_scattering_by_density_of_states_microvolt_per_K": {"300 K": [474, 279, 110, 8], "600 K": [600, 403, 212, 64], "900 K": [678, 480, 285, 116]}, "seebeck_coefficient_by_axis_microvolt_per_K": {"a": {"300 K": [577, 382, 204, 80], "600 K": [703, 505, 312, 146], "900 K": [764, 565, 369, 183]}, "c": {"300 K": [580, 385, 216, 112], "600 K": [738, 541, 348, 181], "900 K": [800, 602, 405, 216]}}, "conductivity_over_relaxation_time_1e18_per_ohm_m_s": {"300 K": [0.02, 0.2, 1.9, 13], "600 K": [0.014, 0.14, 1.4, 11], "900 K": [0.011, 0.11, 1.1, 9.6]}, "conductivity_over_relaxation_time_by_axis_1e18_per_ohm_m_s": {"a": {"300 K": [0.026, 0.25, 2.4, 17], "600 K": [0.018, 0.18, 1.7, 14], "900 K": [0.013, 0.13, 1.3, 11]}, "c": {"300 K": [0.0087, 0.086, 0.81, 7.0], "600 K": [0.0072, 0.072, 0.71, 6.6], "900 K": [0.0064, 0.064, 0.64, 6.1]}}, "fermi_level_below_the_valence_band_top_eV": {"300 K": [-0.1, -0.04, 0.03, 0.14], "600 K": [-0.28, -0.16, -0.04, 0.11], "900 K": [-0.5, -0.32, -0.14, 0.06]}, "conductivity_mass_in_electron_masses": {"300 K": [1.4, 1.4, 1.5, 2.1], "600 K": [2.0, 2.0, 2.0, 2.5], "900 K": [2.6, 2.6, 2.6, 2.9]}, "seebeck_mass_in_electron_masses": {"300 K": [1.9, 1.9, 2.2, 3.0], "600 K": [2.7, 2.7, 2.7, 3.1], "900 K": [2.9, 2.9, 2.9, 2.9]}, "highest_power_factor_over_relaxation_time_1e10_W_per_m_K2_s": {"300 K": 9.9, "600 K": 27, "900 K": 35}, "doping_at_that_power_factor_per_cm3": {"300 K": 1e+21, "600 K": 1e+21, "900 K": 1e+21}, "seebeck_coefficient_at_that_power_factor_microvolt_per_K": {"300 K": 86, "600 K": 152, "900 K": 190}, "with_a_coefficient_of_at_least_100_microvolt_per_K": {"highest_power_factor_over_relaxation_time_1e10_W_per_m_K2_s": {"300 K": 9.8}, "doping_at_that_power_factor_per_cm3": {"300 K": 4e+20}, "seebeck_coefficient_at_that_power_factor_microvolt_per_K": {"300 K": 124}}, "gap_of_these_bands_eV": 3.58}, "ground_state": {"method": "r²SCAN+rVV10", "program": "dft", "energy_above_hull_meV_per_atom": 0, "magnetic_order": "none"}, "notes_on_the_results": {"notes": ["The bands have a gap of 3.58 eV, against a gap of 3.68 eV without spin–orbit coupling.", "Within 0.3 eV of their top, the valence bands have maxima at Γ (one valley), at Γ (one valley, 0.05 eV lower), at Γ (one valley, 0.19 eV lower), at a point near k = (0, 0, 0.32) (2 valleys, 0.20 eV lower) and further off at other points. Here k is in the reciprocal axes of the conventional cell. Valleys with a barrier of under 15 meV between them count as one.", "The highest power factor is sought among the dopings of 10¹⁷ to 10²¹ per cm³ that give the coefficient the carriers' own sign, and leave the Fermi level within 0.5 eV of the gap. At 300, 600 and 900 K it is still rising at one of those limits. At 300 K its coefficient is under 100 μV/K in size, so the carriers' own conduction of heat would leave a poor thermoelectric.", "The remaining notes are on the crystal's structure and ground state.", "Learned potentials relaxed some other structures of this formula and put them higher, and DFT didn't calculate them, so one may still be lower."]}, "run_times": {"this_property": ["r²SCAN single point, 2 runs (10 atoms): 9 s (150 k-points) and 10 s (36 k-points) on 4 vCPUs (AMD EPYC).", "r²SCAN single point with band energies, 2 runs (10 atoms, 36 k-points): 10 s (bands at 15 k-points) and 21 s (bands at 41 k-points) on 4 vCPUs (AMD EPYC).", "r²SCAN+SOC single point with band energies, 3 runs (10 atoms, 36 k-points): from 11 s (bands at 10 k-points) to 27 s (bands at 48 k-points) on 16 vCPUs (AMD EPYC), summing to 54 s.", "BoltzTraP2, band interpolation and Boltzmann transport (10 atoms, 12 bands, 54 irreducible k-points): 3 s on 4 vCPUs (AMD EPYC).", "BoltzTraP2, band interpolation and search for valleys (10 atoms, 12 bands, 54 irreducible k-points): 2 s on 4 vCPUs (AMD EPYC).", "Together these used 18 vCPU-minutes."]}}